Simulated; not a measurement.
{"material": "amorphous SiO₂/largely crystalline HfO₂ with an oxide layer of 75% Ti and 25% Sn", "family": "dipole layers between amorphous silica and largely crystalline hafnia", "design": {"dopant": "Sn", "codopant": "Ti", "share": 75}, "added_cations_1e14_per_cm2": {"Sn": 1.81, "Ti": 5.44}, "method": "Learned potentials made this structure. NEP89 quenched the two films, and PET-MAD relaxed them, and then, with every mass set to 25 u, melted the middle of the stack at 5000 K, held it at 3200 K for 4.5 ps, cooled it to 1400 K in 9 ps and then to 100 K, and relaxed it. r²SCAN at 500 eV (PAW, Γ point, dipole correction) then relaxed it for up to 12 steps, towards 0.12 eV/Å. Atoms tagged 0 stayed where the potentials put them, and those tagged 2 moved as one body. The undoped stacks' and crystalline oxides' values were calculated beforehand in the DFT code, with the same PAW files. A threshold shift is the vacuum step of a blank, which is the same stack with a layer of HfO₂, less this stack's.", "check_against_measurements": "This method missed its check: for six elements, differences between mean shifts were 0.32 V off, where 0.25 was allowed and predicting no change gives 0.44. That supports a large change's direction, and not its size. The other quantities are unchecked. No measured shift was compared for Sn. Measured with Ti alone, in other stacks: about +0.25 V for 1 nm of its oxide (Maeng et al., Applied Physics Letters 96, 082905, 2010).", "limits": "There is no silicon channel, gate metal or fixed charge, and the layer was put at the interface by hand. The potentials have no explicit long-range electrostatics. PET-MAD's energies favour large dipoles more than r²SCAN's do, so it probably exaggerates differences between layers. The slab's free faces can set its gap. The melt's height is fixed by an assumed volume for each oxide, which the added thickness mostly repeats.", "note": "This is one small glass. Its step scatters from glass to glass by 0.6 to 1.2 V, depending on the layer, so only the mean of many is a prediction. A state's shares are as the DFT code divides it among the atoms, and another division would give other shares.", "zero_of_the_shifts": "The blank only adds HfO₂ to HfO₂, which should shift nothing, yet its vacuum step lies 0.26 ± 0.05 V from that of the stack with no layer, for an unknown cause. So the zero of these shifts is unsure by about that much, and those from the blank were mostly more negative than the measured ones. This layer's mean shift is negative from the blank and positive from the stack with no layer, so the calculation doesn't show which way it moves a threshold.", "threshold_shift_of_all_cells_V": {"mean": -0.15, "standard_error": 0.065, "cells": 123, "mean_from_the_stack_with_no_layer": 0.126}, "r2SCAN": {"vacuum_step_hafnia_less_silica_eV": -1.938, "slab_gap_eV": 3.41, "highest_filled_state_shares": {"Si": 0.01, "O": 0.94, "Hf": 0.01, "Ti": 0.03, "Sn": 0.0}, "lowest_empty_state_shares": {"Si": 0.01, "O": 0.2, "Hf": 0.02, "Ti": 0.77, "Sn": 0.01}, "threshold_shift_V": 0.244, "largest_force_left_eV_per_angstrom": 0.063, "dopants": {"Sn": {"effective_coordination_number": 5.28, "oxygen_bond_angstrom": 2.02, "share_of_its_oxygens_on_Si": 0.36, "share_of_its_oxygens_on_Hf": 0.55}, "Ti": {"effective_coordination_number": 4.27, "oxygen_bond_angstrom": 1.867, "share_of_its_oxygens_on_Si": 0.36, "share_of_its_oxygens_on_Hf": 0.6}}, "Si_O_Si_bridges": 40, "oxygens_on_one_Si": 16, "O_O_bonds": 0}, "structure_from_the_learned_potentials": {"cell_angstrom": [10.5, 10.5, 29.0], "elements": "Si O O O O O Si O O O O O Si Si O Si O O O Si O O O Si O Si Si Si O O Si Si O Si Si Si O O O Si Si O Si O O Si O O O O O Si O Si O O O O Si O Si O Si O O O O O O O O O O O O O O O Hf Hf O O O O O Hf Hf Hf Hf O O O O O O O Hf O Hf Hf O Hf O Hf Hf O O O O O Hf O O O O O O Hf O O O Hf O O Hf Hf O Hf O O Hf O Hf Hf O Hf O O O O O O Hf Hf Ti Ti Ti Ti O Sn O Sn O O O O O O Ti O O O Ti O O O O O", "tags": "110111110011111110000100100001110110001000001000001010101010001011100111111222121221212111212211212222212221112112122112121111122212212211122211111111111111111111111111", "positions_angstrom": [[9.709, 1.048, 11.498], [5.833, 10.293, 17.501], [5.498, 1.942, 7.744], [5.149, 8.046, 11.931], [8.145, 1.384, 11.269], [3.578, 8.175, 9.806], [2.622, 6.954, 9.318], [6.792, 3.532, 18.258], [8.62, 5.064, 6.644], [3.021, 6.167, 7.95], [4.857, 8.439, 15.526], [5.704, 2.226, 11.699], [4.961, 8.719, 10.475], [7.283, 2.568, 11.942], [1.165, 6.776, 18.765], [8.909, 9.515, 13.416], [4.347, 5.599, 12.43], [2.45, 4.68, 5.741], [6.457, 4.384, 7.973], [3.416, 8.642, 6.205], [3.221, 0.674, 7.384], [8.216, 5.763, 9.278], [1.993, 8.897, 7.001], [6.089, 3.212, 6.922], [2.269, 10.381, 14.394], [8.752, 9.887, 7.266], [2.376, 6.126, 6.435], [6.188, 8.374, 7.756], [5.011, 3.895, 5.918], [3.797, 1.803, 9.862], [2.831, 5.402, 11.896], [4.513, 1.247, 11.202], [9.232, 0.253, 5.967], [8.129, 5.462, 10.902], [1.628, 0.984, 17.772], [0.744, 7.982, 7.528], [3.233, 3.182, 7.737], [9.786, 8.64, 7.439], [1.132, 7.576, 9.063], [7.53, 5.58, 7.76], [8.826, 3.444, 6.545], [0.48, 1.343, 7.584], [0.002, 1.269, 6.024], [3.533, 9.895, 5.175], [2.74, 5.746, 10.343], [3.462, 3.5, 6.137], [7.404, 2.807, 6.074], [4.726, 8.61, 7.138], [8.807, 0.345, 8.585], [3.287, 2.171, 5.23], [6.828, 6.219, 11.503], [3.953, 1.818, 8.286], [9.626, 9.99, 12.009], [2.821, 0.724, 5.778], [2.358, 3.841, 11.995], [9.991, 2.781, 5.618], [7.726, 2.594, 13.511], [9.069, 2.975, 8.087], [5.629, 6.603, 12.502], [6.768, 6.92, 7.338], [9.789, 1.638, 8.644], [0.836, 6.633, 6.597], [3.36, 0.961, 13.934], [7.237, 9.408, 7.092], [5.029, 10.292, 10.772], [10.435, 1.553, 10.129], [10.474, 1.892, 12.681], [3.229, 7.18, 5.524], [1.272, 0.677, 5.264], [9.457, 5.871, 11.796], [7.764, 3.897, 11.163], [6.124, 8.445, 9.371], [3.626, 7.008, 17.952], [0.659, 4.446, 14.008], [8.95, 5.371, 20.104], [9.931, 5.41, 23.776], [1.874, 5.416, 23.815], [7.442, 3.668, 22.007], [9.957, 3.57, 19.622], [0.726, 0.16, 23.396], [8.875, 1.976, 20.224], [9.969, 3.659, 21.819], [1.875, 8.909, 23.815], [7.418, 1.236, 15.963], [4.676, 5.422, 23.757], [9.729, 0.189, 19.646], [3.307, 8.914, 22.281], [10.427, 4.39, 16.049], [6.086, 9.997, 15.407], [0.562, 9.094, 19.433], [4.677, 1.921, 23.759], [4.126, 5.087, 15.487], [9.968, 7.162, 21.819], [4.717, 7.166, 21.799], [0.596, 1.56, 18.925], [5.018, 2.243, 16.728], [8.559, 5.417, 22.303], [0.875, 10.242, 17.028], [8.559, 1.918, 22.303], [0.727, 7.162, 23.398], [7.444, 7.169, 22.008], [5.967, 0.17, 23.391], [4.676, 8.919, 23.755], [2.104, 8.589, 18.164], [0.728, 3.661, 23.398], [2.188, 0.162, 21.997], [4.716, 3.665, 21.802], [1.286, 4.198, 19.536], [8.685, 7.228, 18.213], [6.068, 5.385, 19.847], [5.969, 3.668, 23.39], [2.047, 2.176, 16.842], [3.421, 8.755, 20.045], [7.116, 5.419, 23.82], [3.664, 1.951, 20.212], [2.191, 3.665, 22.0], [9.932, 8.918, 23.775], [4.975, 6.654, 16.285], [6.134, 6.643, 14.046], [1.878, 1.911, 23.815], [3.469, 5.578, 20.19], [5.969, 7.169, 23.388], [5.968, 1.585, 19.406], [6.954, 5.695, 16.319], [4.85, 7.162, 19.689], [7.353, 8.934, 18.306], [7.484, 10.242, 13.777], [3.308, 1.914, 22.283], [7.119, 1.921, 23.825], [7.44, 0.171, 22.009], [5.085, 3.491, 19.686], [7.116, 8.921, 23.821], [3.307, 5.417, 22.283], [4.562, 0.134, 19.633], [2.188, 7.164, 21.996], [8.558, 8.92, 22.302], [8.652, 8.892, 20.176], [2.926, 0.097, 18.332], [3.889, 4.122, 18.189], [4.715, 0.168, 21.802], [9.936, 1.911, 23.772], [9.967, 0.158, 21.816], [9.983, 7.313, 19.716], [7.481, 5.459, 18.328], [0.033, 6.449, 13.263], [2.369, 5.28, 18.654], [6.49, 1.766, 17.544], [1.049, 9.319, 15.192], [9.838, 2.575, 15.508], [3.435, 3.452, 16.285], [3.334, 1.11, 12.312], [7.856, 6.983, 15.052], [4.816, 0.68, 14.46], [1.846, 8.105, 16.262], [9.368, 4.34, 17.786], [9.575, 5.972, 15.051], [1.723, 4.755, 16.804], [8.382, 0.149, 18.242], [8.66, 1.503, 14.686], [0.559, 8.074, 13.946], [9.78, 10.278, 14.62], [8.664, 7.902, 13.431], [1.36, 3.031, 13.215], [6.118, 7.136, 18.058], [5.937, 9.002, 19.785], [7.545, 8.624, 16.15], [1.717, 6.321, 12.608], [2.792, 2.476, 14.399]]}, "structure_after_r2SCAN": {"cell_angstrom": [10.5, 10.5, 29.0], "elements": "Si O O O O O Si O O O O O Si Si O Si O O O Si O O O Si O Si Si Si O O Si Si O Si Si Si O O O Si Si O Si O O Si O O O O O Si O Si O O O O Si O Si O Si O O O O O O O O O O O O O O O Hf Hf O O O O O Hf Hf Hf Hf O O O O O O O Hf O Hf Hf O Hf O Hf Hf O O O O O Hf O O O O O O Hf O O O Hf O O Hf Hf O Hf O O Hf O Hf Hf O Hf O O O O O O Hf Hf Ti Ti Ti Ti O Sn O Sn O O O O O O Ti O O O Ti O O O O O", "tags": "110111110011111110000100100001110110001000001000001010101010001011100111111222121221212111212211212222212221112112122112121111122212212211122211111111111111111111111111", "positions_angstrom": [[9.535, 0.984, 11.465], [5.465, 10.241, 17.373], [5.498, 1.942, 7.744], [5.035, 7.965, 11.888], [7.983, 1.342, 11.211], [3.534, 8.159, 9.772], [2.572, 6.946, 9.304], [6.376, 3.471, 18.187], [8.62, 5.064, 6.644], [3.021, 6.167, 7.95], [4.548, 8.385, 15.388], [5.555, 2.216, 11.698], [4.901, 8.699, 10.457], [7.138, 2.537, 11.888], [0.745, 6.735, 18.656], [8.634, 9.459, 13.348], [4.173, 5.494, 12.357], [2.45, 4.68, 5.741], [6.457, 4.384, 7.973], [3.416, 8.642, 6.205], [3.221, 0.674, 7.384], [8.184, 5.764, 9.282], [1.993, 8.897, 7.001], [6.089, 3.212, 6.922], [1.985, 10.378, 14.302], [8.752, 9.887, 7.266], [2.376, 6.126, 6.435], [6.188, 8.374, 7.756], [5.011, 3.895, 5.918], [3.733, 1.768, 9.844], [2.637, 5.348, 11.875], [4.39, 1.21, 11.2], [9.232, 0.253, 5.967], [8.006, 5.411, 10.873], [1.223, 0.941, 17.659], [0.744, 7.982, 7.528], [3.233, 3.182, 7.737], [9.786, 8.64, 7.439], [1.092, 7.58, 9.061], [7.53, 5.58, 7.76], [8.826, 3.444, 6.545], [0.48, 1.343, 7.584], [0.002, 1.269, 6.024], [3.533, 9.895, 5.175], [2.557, 5.749, 10.34], [3.462, 3.5, 6.137], [7.404, 2.807, 6.074], [4.726, 8.61, 7.138], [8.807, 0.345, 8.585], [3.287, 2.171, 5.23], [6.672, 6.106, 11.47], [3.953, 1.818, 8.286], [9.407, 9.927, 11.964], [2.821, 0.724, 5.778], [2.101, 3.803, 11.928], [9.991, 2.781, 5.618], [7.546, 2.581, 13.462], [9.069, 2.975, 8.087], [5.45, 6.498, 12.432], [6.768, 6.92, 7.338], [9.789, 1.638, 8.644], [0.836, 6.633, 6.597], [3.101, 0.938, 13.853], [7.237, 9.408, 7.092], [4.948, 10.257, 10.825], [10.351, 1.539, 10.163], [10.246, 1.814, 12.69], [3.229, 7.18, 5.524], [1.272, 0.677, 5.264], [9.312, 5.828, 11.788], [7.672, 3.839, 11.098], [6.09, 8.459, 9.374], [3.233, 6.96, 17.854], [0.389, 4.387, 13.987], [8.505, 5.315, 20.011], [9.462, 5.352, 23.677], [1.405, 5.357, 23.716], [6.973, 3.609, 21.908], [9.525, 3.516, 19.536], [0.257, 0.102, 23.297], [8.434, 1.918, 20.121], [9.499, 3.601, 21.72], [1.406, 8.851, 23.716], [7.058, 1.207, 15.886], [4.206, 5.363, 23.658], [9.307, 0.142, 19.552], [2.837, 8.856, 22.182], [10.07, 4.32, 15.993], [5.79, 9.927, 15.303], [0.127, 9.04, 19.33], [4.208, 1.863, 23.66], [3.766, 5.048, 15.416], [9.499, 7.103, 21.72], [4.248, 7.108, 21.7], [0.177, 1.499, 18.812], [4.616, 2.195, 16.632], [8.09, 5.359, 22.204], [0.485, 10.19, 16.919], [8.089, 1.859, 22.204], [0.257, 7.104, 23.299], [6.975, 7.111, 21.909], [5.498, 0.111, 23.292], [4.207, 8.86, 23.656], [1.7, 8.54, 18.088], [0.258, 3.603, 23.299], [1.719, 0.103, 21.898], [4.247, 3.606, 21.703], [0.843, 4.154, 19.442], [8.29, 7.167, 18.12], [5.629, 5.331, 19.764], [5.499, 3.61, 23.291], [1.653, 2.135, 16.733], [2.971, 8.7, 19.94], [6.647, 5.361, 23.721], [3.23, 1.897, 20.112], [1.721, 3.606, 21.901], [9.462, 8.859, 23.676], [4.639, 6.614, 16.174], [5.883, 6.538, 13.992], [1.409, 1.852, 23.716], [3.021, 5.529, 20.097], [5.499, 7.111, 23.288], [5.541, 1.519, 19.31], [6.63, 5.645, 16.248], [4.424, 7.1, 19.588], [6.945, 8.872, 18.225], [7.212, 10.214, 13.691], [2.838, 1.856, 22.184], [6.65, 1.862, 23.726], [6.971, 0.112, 21.91], [4.667, 3.428, 19.6], [6.647, 8.862, 23.722], [2.837, 5.358, 22.184], [4.133, 0.088, 19.542], [1.718, 7.106, 21.897], [8.089, 8.862, 22.202], [8.212, 8.832, 20.077], [2.518, 0.06, 18.232], [3.475, 4.06, 18.119], [4.246, 0.109, 21.703], [9.467, 1.853, 23.672], [9.497, 0.099, 21.717], [9.564, 7.265, 19.619], [7.079, 5.39, 18.258], [-0.151, 6.386, 13.244], [1.941, 5.235, 18.562], [6.081, 1.712, 17.442], [0.765, 9.301, 15.096], [9.522, 2.497, 15.488], [3.06, 3.418, 16.207], [3.144, 1.085, 12.236], [7.572, 6.925, 14.997], [4.548, 0.645, 14.39], [1.537, 8.077, 16.16], [8.963, 4.282, 17.7], [9.291, 5.928, 15.003], [1.359, 4.711, 16.726], [7.988, 0.072, 18.14], [8.359, 1.429, 14.652], [0.274, 8.06, 13.841], [9.479, 10.217, 14.575], [8.354, 7.861, 13.391], [1.101, 3.005, 13.152], [5.722, 7.072, 17.973], [5.491, 8.946, 19.678], [7.225, 8.564, 16.08], [1.575, 6.259, 12.674], [2.534, 2.45, 14.318]]}, "run_times": ["melt and quench of 2 cells with the learned potential PET-MAD, 64 runs (168 atoms): 2,200 to 5,316 s each on 4 vCPUs (AMD EPYC, Intel Xeon).", "r²SCAN relaxation, 128 runs (168 atoms): 105 to 1,274 s each on 16 vCPUs (AMD EPYC, Intel Xeon).", "HSE06 single point, 4 runs (168 atoms): 670 to 1,073 s each on 16 vCPUs (AMD EPYC, Intel Xeon)."]}